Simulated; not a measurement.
{"formula": "SrTi(PO4)2", "space_group": "C2/m", "property": "elastic stiffness", "method": {"name": "r²SCAN, from the stresses under strains of about 1% with the atoms relaxed, at 0 K", "program": "dft", "known_error": "In our tests of r²SCAN on semiconductors and insulators without moments, the bulk modulus was typically 6% from the measured one (167 crystals), and the shear modulus 4%, mostly too high (57)."}, "notes": ["The constants are the independent ones, in Voigt's notation, with x along a and y in the plane of a and b.", "The first three moduli are a polycrystal's, as Hill's means of Reuss's and Voigt's bounds, and they give the sound speeds and the Debye temperature. The hydrostatic bulk modulus is a single crystal's, in the limit of zero pressure. The minimum conductivity is Cahill's estimate of what vibrations alone would carry in the same solid fully disordered, at high temperature, and isn't the crystal's.", "An elastically stable crystal can still have unstable vibrations.", "The remaining notes are on the crystal's structure and ground state.", "In a wide-gap oxide of Ti, V, Nb, Ta, Mo or W, the gap in r²SCAN is typically 0 to 15% below the measured edge of absorption, by our tests."], "values": {"bulk_modulus_GPa": 75.6, "shear_modulus_GPa": 51.4, "young_modulus_GPa": 126, "poisson_ratio": 0.22, "elastically_stable": true, "elastic_constants_GPa": {"C11": 111, "C12": 58.8, "C13": 28.7, "C22": 237, "C23": 58.3, "C33": 124, "C44": 60.6, "C55": 43.6, "C66": 58.6, "C15": -18.6, "C25": -22.3, "C35": -9.6, "C46": -16.7}, "density_g_per_cm3": 3.48, "hydrostatic_bulk_modulus_GPa": 66.4, "bulk_modulus_bounds_GPa": [66.4, 84.7], "shear_modulus_bounds_GPa": [48.5, 54.2], "universal_anisotropy_index": 0.87, "bulk_over_shear_modulus": 1.47, "young_moduli_along_x_y_z_GPa": [90.4, 187, 107], "linear_compressibilities_along_x_y_z_per_TPa": [7.63, 1.32, 6.11], "longitudinal_sound_speed_km_per_s": 6.43, "transverse_sound_speed_km_per_s": 3.84, "mean_sound_speed_km_per_s": 4.25, "debye_temperature_K": 539, "minimum_lattice_thermal_conductivity_W_per_m_K": 1.4}, "measured": ["Measured on SrTi(PO4)2 (C2/c): density 3.492 g/cm³ (single crystal, 298 K, X-ray density, single-crystal X-ray diffraction)."], "structure": {"cell": {"a": 8.115, "b": 5.209, "c": 7.36, "beta": 93.5}, "sites": [["Sr", "2a", 0, 0, 0], ["Ti", "2c", 0, 0, 0.5], ["P", "4i", 0.3653, 0, 0.7183], ["O", "4i", 0.228, 0, 0.5654], ["O", "4i", 0.3053, 0, 0.908], ["O", "8j", 0.0269, 0.2581, 0.308]], "relaxed_in": "r²SCAN", "starting_structure": "a calculated one from the Materials Project"}, "ground_state": {"method": "r²SCAN", "program": "dft", "energy_above_hull_meV_per_atom": 0, "magnetic_order": "none"}, "run_times": {"this_property": ["r²SCAN relaxation in a fixed cell for the elastic constants, 9 runs (12 atoms, 128 k-points): from 7 s (2 steps) to 16 s (6 steps) on 16 vCPUs (AMD EPYC), summing to 1.8 min."]}}